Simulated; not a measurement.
{"formula": "ZnInSb", "space_group": "Pnma", "property": "Mössbauer parameters", "of": {"nucleus": "121Sb"}, "method": {"name": "r²SCAN+rVV10", "program": "dft", "known_error": "In our tests its isomer shifts missed 16 measured ones by 0.5 mm/s on average, and its quadrupole couplings missed 83 measured ones of various elements, three of them Sb's, by 10% in the median."}, "notes": ["The parameters are for atoms at rest. Velocities are for the γ ray of 37.13 keV. The coupling is eQVzz, for the ground level's tabulated quadrupole moment Q of −543 mb (Stone, IAEA, INDC(NDS)-0833, 2021).", "The isomer shift is against InSb, from the density at the nucleus by a straight line that is fitted to the measured shifts of 16 sites. In our tests that line put InSb itself at +0.47 mm/s, and not at zero. How well it ranks similar crystals hasn't been tested.", "Spin–orbit coupling is left out, which can move the gradients at and beside In and Sb. In our tests it moved some heavy elements' by next to nothing, and Bi's in Bi₂Se₃ by over half."], "values": {"sites": {"Sb": {"isomer_shift_mm_per_s": -0.28, "quadrupole_coupling_mm_per_s": -1.8, "Vzz_1e21_V_per_m2": 4.11, "asymmetry": 0.23, "Vzz_axis": "at 77° to its shortest bond (to Zn)"}}}, "structure": {"cell": {"a": 8.863, "b": 4.566, "c": 7.258}, "sites": [["Zn", "4c", 0.1599, 0.25, 0.0851], ["In", "4c", 0.4633, 0.25, 0.8468], ["Sb", "4c", 0.3373, 0.25, 0.3826]], "relaxed_in": "r²SCAN+rVV10", "starting_structure": "a calculated one from the Alexandria database"}, "ground_state": {"method": "r²SCAN+rVV10", "program": "dft", "energy_above_hull_meV_per_atom": 134, "magnetic_order": "none"}, "notes_on_the_results": {"notes": ["By Löwdin's projections, Sb's valence shell holds 1.73 s and 3.95 p electrons, of which the p orbital along the axis of Vzz holds 1.26 electrons, and the two across it 1.35 each on average. These counts move charge from anions to cations, so they compare only between sites with like neighbours, and to about 0.03 electron. In our tests an imbalance of under 0.2 electron followed the gradient poorly. In a few test crystals an s electron was worth about −19 mm/s of shift, and a p electron +1."]}, "run_times": {"this_property": ["r²SCAN+rVV10 single point with electric field gradients, 2 runs (12 atoms): 12 s (320 k-points) and 41 s (600 k-points) on 16 vCPUs.", "r²SCAN+rVV10 single point (12 atoms, 320 k-points): 10 s on 16 vCPUs (AMD EPYC).", "Together these used 17 vCPU-minutes."]}}